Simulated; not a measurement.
{"formula": "Rb2S2", "space_group": "Immm", "property": "band gap under pressure", "method": {"name": "r²SCAN+rVV10, from cells of slightly less and more volume with the shape and atoms relaxed, at 0 K", "program": "dft", "known_error": "In our tests of r²SCAN on nine mostly stiff crystals without moments, the gap's dE/d ln V was on average 1.0 eV from the measured one and its dE/dP 7 meV per GPa, though a soft crystal's error per GPa can be many times that."}, "notes": ["The remaining notes are on the crystal's structure and ground state.", "A real form can lie above another if it is made at high pressure or temperature. DFT can also misrank two forms, as r²SCAN puts rutile above anatase, and hcp Co above bcc.", "The gap in r²SCAN+rVV10 is typically 20 to 30% too narrow, by our tests."], "caution": "Some of these results are doubtful; see the notes after them.", "values": {"gap_slope_with_pressure_meV_per_GPa": 22.3, "gap_slope_with_log_volume_eV": -0.38, "least_direct_gap_slope_with_log_volume_eV": -0.64, "hydrostatic_bulk_modulus_GPa": 17.1}, "structure": {"cell": {"a": 4.942, "b": 6.856, "c": 8.585}, "sites": [["Rb", "4i", 0, 0, 0.2729], ["S", "4g", 0, 0.3453, 0]], "relaxed_in": "r²SCAN+rVV10", "starting_structure": "a calculated one from the Materials Project"}, "ground_state": {"method": "r²SCAN+rVV10", "program": "dft", "energy_above_hull_meV_per_atom": 15, "band_gap_eV": 1.94, "magnetic_order": "none"}, "notes_on_the_results": {"notes": ["With 2% less and more volume (steps of 0.02 in ln V), and the shape and atoms relaxed, the pressure changes by +0.36 and −0.33 GPa, which is a bulk modulus of 17.1 GPa. Each 1% of volume changes a by 0.46%, b by 0.33% and c by 0.22%.", "The r²SCAN+rVV10 gap changes by +8 meV when squeezed and by −8 meV when stretched, so dE/d ln V is −0.38 eV and dE/dP is 22.3 meV per GPa.", "The least direct gap changes by +13 meV when squeezed and by −13 meV when stretched, so its dE/d ln V is −0.64 eV and its dE/dP is 37.5 meV per GPa.", "A slope of under 1 eV in the volume is within the method's error, so even its sign is unsure.", "The remaining notes are on the crystal's structure and ground state.", "The crystal lies 15 meV per atom above another structure of this formula, one built by analogy with a form of RbTe, in space group Pbam."]}, "run_times": {"this_property": ["r²SCAN+rVV10 relaxation in a fixed cell, 6 runs (4 atoms, 288 k-points): from 12 s (1 step) to 22 s (4 steps) on 4 vCPUs (AMD EPYC), summing to 95 s.", "r²SCAN+rVV10 single point with band energies, 3 runs (4 atoms, 72 k-points, bands at 53 k-points): 6 s each on 4 vCPUs (AMD EPYC), summing to 18 s.", "Together these used 7.5 vCPU-minutes."]}}